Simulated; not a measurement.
{"formula": "HgAl2Te4", "space_group": "I-4", "property": "effective masses", "method": {"name": "r²SCAN+rVV10 without spin–orbit coupling or phonons, as the bare bands' conductivity masses, averaged over each edge's carriers at 300 K", "program": "The DFT code and BoltzTraP2 26.3.1", "known_error": "In our tests against HSE06 with spin–orbit coupling, r²SCAN's mean masses were 8% off for the electrons of 12 semiconductors and 13% off for the holes of nine, which were mostly too light."}, "notes": ["A carrier's mass is the harmonic mean over directions.", "The distance to the next band is the least at one k-point, among the states within 0.1 eV of the edge.", "Spin–orbit coupling on its heavy atoms can change the masses markedly.", "Spin–orbit coupling splits a degenerate valence top, and can make the holes' density-of-states mass lighter.", "Coordinates of k are in the reciprocal axes of the conventional cell.", "The remaining notes are on the crystal's structure and ground state.", "The gap in r²SCAN+rVV10 is typically 20 to 30% too narrow, by our tests.", "With spin–orbit coupling a gap in r²SCAN+rVV10 is usually too narrow, so it needn't be nearer the real one than the gap without."], "caution": "Some of these results are doubtful; see the notes after them.", "values": {"electron_mass_mₑ": 0.29, "electron_masses_by_direction_mₑ": {"in the ab plane": 0.26, "along c": 0.37}, "electron_density_of_states_mass_mₑ": 0.35, "effective_density_of_conduction_states_at_300_K_per_cm3": 5.3e+18, "conduction_bottom_at": "zone-boundary point k = (0, 0, 1)", "distance_to_the_next_conduction_band_eV": 0.91, "hole_mass_mₑ": 0.64, "hole_masses_by_direction_mₑ": {"in the ab plane": 0.62, "along c": 0.66}, "hole_density_of_states_mass_mₑ": 1.4, "effective_density_of_valence_states_at_300_K_per_cm3": 4.1e+19, "valence_top_at": "Γ", "distance_to_the_next_valence_band_eV": 0.0}, "structure": {"cell": {"a": 6.176, "c": 11.795}, "sites": [["Hg", "2a", 0, 0, 0], ["Al", "2b", 0, 0, 0.5], ["Al", "2c", 0, 0.5, 0.25], ["Te", "8g", 0.2243, 0.2465, 0.6386]], "relaxed_in": "r²SCAN+rVV10", "starting_structure": "a calculated one from the Materials Project"}, "ground_state": {"method": "r²SCAN+rVV10", "program": "dft", "energy_above_hull_meV_per_atom": 0, "magnetic_order": "none"}, "notes_on_the_results": {"notes": ["Two bands meet at the valence top.", "HSE06 puts the conduction bottom at Γ, so the electrons' masses may differ from these."]}, "run_times": {"this_property": ["r²SCAN+rVV10 single point with band energies (7 atoms, 4×4×4 k-mesh, bands at 39 k-points): 16 s on 4 vCPUs (AMD EPYC).", "r²SCAN+rVV10 single point with band energies, 5 runs (7 atoms, 4×4×4 k-mesh): from 11 s (bands at 262 k-points) to 16 s (bands at 320 k-points) on 16 vCPUs (AMD EPYC), summing to 67 s.", "BoltzTraP2, band interpolation and Boltzmann transport (7 atoms, 4 bands, 801 irreducible k-points): 25 s on 4 vCPUs (AMD EPYC).", "Together these used 21 vCPU-minutes."]}}